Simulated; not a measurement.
{"material": "amorphous Ti₀.₈Er₀.₂O₁.₆₃N₀.₁₈ on monolayer MoS₂", "family": "amorphous insulators on monolayer channels", "design": {"channel": "MoS2", "host": "Ti", "guest": "Er", "share": 0.2, "nitrogen": 0.1}, "what": "one periodic stack of amorphous Ti₀.₈Er₀.₂O₁.₆₃N₀.₁₈ and monolayer MoS₂, with two interfaces", "formula": "Er8Mo12Ti33H8N8O70S24", "method": "A stack is periodic, with one perfect trigonal prismatic sheet of 12 formula units between the two faces of a film of the insulator. The film was melted and quenched alone by the learned potential PET-MAD, with every mass set to 25 u, and four hydrogens on each face, which extra anions balance (two H₂O in an oxide). Restraints kept it within 21 Å, the anions apart, and each hydrogen on an anion near its face. That potential, with D3's dispersion, laid the sheet on the film and set the stack's height. Then r²SCAN+rVV10 relaxed its atoms for up to about eight steps at Γ, and r²SCAN at one other k-point lined up the sheet and the film's middle by the potentials at their atoms. The insulator's edges are medians over 6 cells of the glass alone, which PET-MAD quenched and r²SCAN relaxed. They are from PBE0 with 1/ε∞ of exact exchange, in one snapshot of PET-MAD's zero-point and 300 K vibrations. The sheet is cut from the 2H crystal, as r²SCAN+rVV10 relaxes that. Its edges are the free sheet's in HSE06, each moved as spin–orbit coupling moves r²SCAN's. The code is our DFT code, but for the crystal, the spin–orbit shifts and the glass's ε∞, which are VASP's.", "check_against_measurements": {"summary": "This method failed its check, against 20 barriers for holes by photoemission on MoS₂ and WS₂ of one or more layers. A change of insulator was 1.31 eV off (root mean square), where 0.5 was allowed and predicting no change gives 1.28. The values were 1.0 eV off, and the worst, one each of TiO₂ and ZnO, 2.5 eV. Three changes of channel on silica were 0.95 eV off, against 0.57. Six conduction edges by internal photoemission were from 0.4 eV too low to 1.4 eV too high. These figures are from before hydrogen was tethered to the anions in the melt. The channel's gap, which the barrier for electrons subtracts, is unchecked, as are the density, the permittivity and the bonds.", "properties": {}}, "known_limit": "Where our DFT code holds a lanthanide's 4f shell in the core, it uses pslibrary's PAW files with an added f projector. That projector was set by agreement with VASP, so a repeat in VASP isn't wholly independent.", "caveats": ["The barriers rest on the dipoles of the film's faces, which the potential and the assumed amount of hydrogen set, and the standard errors leave that out. The potential feels no long-range field, and nothing keeps a film unpolarised. So a stack's barriers are for the film's middle, between faces whose own can differ by 2 eV. An insulator that is grown on a sheet may meet it quite differently, and its screening of the sheet's gap isn't included.", "A stack has a gap if r²SCAN gives it over 0.3 eV at its one k-point. The others are averaged in, and the mean is unsound if they are the majority.", "The learned potential treated Er as Y. DFT has Er with its 4f shell in the core, so the edges leave out any 4f levels.", "By our own rule, a cell is partly crystallised if its cations' strongest Bragg peak is over half a perfect crystal's. Glassy ones have 0.15 to 0.4 of it, and some lie between.", "The hybrid's gaps of these glasses can miss those of real films by about 2 eV either way. Silica's is 9.9 eV against a measured 8.9 (Afanas'ev and Stesmans, 2000).", "The quick quench leaves defects in some films, such as molecules of water, or silicon with under four anions."], "against_photoemission": "This very pair wasn't compared. In the check's TiO₂ on monolayer MoS₂, the barrier for holes is within 0.1 eV of one group's measured value. In the check's TiO₂ on multilayer MoS₂, the barrier for holes is 2.49 eV above one group's measured value. Those two groups' measurements conflict by about 2.5 eV, once the calculated change with thickness is allowed for. Nitrogen moves the valence edge, and this design may miss by another amount.", "this_stack": {"electron_barrier_ev": 0.792, "hole_barrier_ev": 1.183, "r2scan_gap_at_one_k_point_ev": 2.141}, "mean_of_all_stacks": {"electron_barrier_ev": 0.804, "hole_barrier_ev": 1.172, "percent_with_a_gap": 93.75}, "partly_crystallised": false, "strongest_bragg_peak_of_the_cations": 0.227, "closest_pair_across_without_hydrogen": {"atoms": "S–O", "angstrom": 2.91}, "hydrogens_on_no_anion": 0, "oxygens_with_two_or_more_hydrogens": 1, "quench_ps": 14.4, "structure_from_learned_potential": {"lattice_angstrom": [[11.0, 0.0, 0.0], [-5.5, 9.526, 0.0], [0.0, 0.0, 25.64]], "sites_fractional": [["Mo", 0.1594, 0.662, 0.0591], ["S", 0.8262, 0.3296, 0.9987], ["S", 0.8261, 0.3284, 0.1197], ["Mo", 0.3249, 0.9943, 0.0591], ["S", 0.9919, 0.6617, 0.9986], ["S", 0.9933, 0.6632, 0.1197], ["Mo", 0.1588, 0.1617, 0.0592], ["S", 0.825, 0.8274, 0.9985], ["S", 0.8269, 0.8305, 0.1198], ["Mo", 0.3252, 0.4954, 0.0595], ["S", 0.9935, 0.1633, 0.9982], ["S", 0.992, 0.1622, 0.1194], ["Mo", 0.4912, 0.8279, 0.0585], ["S", 0.1596, 0.4955, 0.9985], ["S", 0.1587, 0.4959, 0.1198], ["Mo", 0.4912, 0.3282, 0.0602], ["S", 0.1589, 0.9955, 0.9985], ["S", 0.1587, 0.9951, 0.1196], ["Mo", 0.6582, 0.6628, 0.0602], ["S", 0.3259, 0.3287, 0.999], ["S", 0.324, 0.3283, 0.1203], ["Mo", 0.8262, 0.9955, 0.0584], ["S", 0.4922, 0.6612, 0.9988], ["S", 0.4911, 0.663, 0.12], ["Mo", 0.6591, 0.1614, 0.0589], ["S", 0.325, 0.8285, 0.9981], ["S", 0.3256, 0.8285, 0.1195], ["Mo", 0.8256, 0.4956, 0.0597], ["S", 0.4921, 0.1627, 0.9989], ["S", 0.492, 0.1603, 0.1199], ["Mo", 0.9926, 0.8289, 0.059], ["S", 0.6567, 0.4959, 0.0007], ["S", 0.659, 0.496, 0.1208], ["Mo", 0.9932, 0.3292, 0.0591], ["S", 0.6588, 0.9953, 0.9978], ["S", 0.6588, 0.9934, 0.1185], ["O", 0.4853, 0.6884, 0.4973], ["O", 0.9739, 0.2143, 0.725], ["N", 0.7966, 0.2285, 0.8463], ["Er", 0.0062, 0.5549, 0.4955], ["O", 0.3562, 0.5181, 0.5818], ["O", 0.5608, 0.2536, 0.8272], ["O", 0.8881, 0.8739, 0.4785], ["N", 0.5785, 0.9005, 0.6991], ["Ti", 0.3428, 0.592, 0.4397], ["Ti", 0.89, 0.2883, 0.5968], ["N", 0.1544, 0.7199, 0.8085], ["Ti", 0.6465, 0.4379, 0.8326], ["O", 0.0396, 0.4201, 0.7898], ["O", 0.8707, 0.0915, 0.5608], ["O", 0.4825, 0.9556, 0.8031], ["Ti", 0.1557, 0.5241, 0.3215], ["O", 0.6838, 0.6385, 0.4615], ["Ti", 0.2967, 0.9015, 0.7818], ["N", 0.1052, 0.6695, 0.3332], ["O", 0.6775, 0.2414, 0.7366], ["Ti", 0.7318, 0.9618, 0.6043], ["O", 0.25, 0.4087, 0.4842], ["Ti", 0.6807, 0.6315, 0.7032], ["O", 0.9734, 0.7116, 0.5351], ["O", 0.373, 0.9388, 0.6132], ["O", 0.2075, 0.0405, 0.6317], ["Ti", 0.276, 0.2377, 0.4908], ["O", 0.8719, 0.4475, 0.6082], ["Ti", 0.9341, 0.2126, 0.8011], ["O", 0.7164, 0.7957, 0.5511], ["O", 0.237, 0.2114, 0.4155], ["O", 0.1861, 0.5449, 0.2518], ["O", 0.2983, 0.65, 0.6751], ["N", 0.1675, 0.0376, 0.4987], ["O", 0.9117, 0.8015, 0.3493], ["Ti", 0.4713, 0.0181, 0.427], ["O", 0.8705, 0.7323, 0.6942], ["Er", 0.6253, 0.336, 0.5618], ["O", 0.2912, 0.9494, 0.3993], ["O", 0.0534, 0.7607, 0.6355], ["Er", 0.1806, 0.8889, 0.5625], ["O", 0.0095, 0.3723, 0.5323], ["Er", 0.0876, 0.9587, 0.4173], ["N", 0.0431, 0.7182, 0.4249], ["O", 0.0691, 0.0081, 0.7161], ["Ti", 0.9449, 0.6544, 0.3636], ["O", 0.5758, 0.4639, 0.7492], ["O", 0.7712, 0.4827, 0.4975], ["O", 0.9847, 0.9303, 0.5859], ["O", 0.1743, 0.2252, 0.5555], ["O", 0.5822, 0.6508, 0.652], ["O", 0.3246, 0.9115, 0.7096], ["N", 0.758, 0.1289, 0.6392], ["Ti", 0.458, 0.5345, 0.7839], ["O", 0.2028, 0.3729, 0.335], ["O", 0.0541, 0.1715, 0.8263], ["Ti", 0.5816, 0.3147, 0.7055], ["O", 0.7227, 0.4618, 0.8973], ["Ti", 0.1815, 0.3905, 0.5576], ["O", 0.3945, 0.1915, 0.7206], ["Ti", 0.794, 0.6642, 0.5206], ["N", 0.7474, 0.0395, 0.777], ["Er", 0.1455, 0.4419, 0.7044], ["O", 0.4883, 0.3397, 0.3493], ["Ti", 0.6826, 0.8104, 0.469], ["Ti", 0.9938, 0.5553, 0.782], ["O", 0.8489, 0.2614, 0.4341], ["O", 0.5893, 0.2054, 0.4198], ["O", 0.3782, 0.7881, 0.4453], ["Ti", 0.2161, 0.7431, 0.3957], ["Ti", 0.9995, 0.0248, 0.5263], ["Ti", 0.58, 0.8632, 0.7673], ["O", 0.437, 0.906, 0.2675], ["O", 0.7266, 0.939, 0.2983], ["O", 0.5416, 0.9662, 0.3715], ["Er", 0.203, 0.1632, 0.7705], ["O", 0.4261, 0.9891, 0.5037], ["Ti", 0.3592, 0.063, 0.6616], ["Ti", 0.5999, 0.0024, 0.3046], ["O", 0.4071, 0.6786, 0.7981], ["Ti", 0.4134, 0.8237, 0.6586], ["O", 0.9673, 0.0618, 0.3735], ["Ti", 0.0037, 0.9099, 0.6593], ["O", 0.2537, 0.0177, 0.8081], ["O", 0.8319, 0.9439, 0.6604], ["O", 0.2339, 0.7168, 0.5366], ["O", 0.5247, 0.827, 0.5907], ["O", 0.7407, 0.2275, 0.5417], ["O", 0.1509, 0.5409, 0.437], ["Ti", 0.784, 0.3038, 0.3716], ["O", 0.296, 0.402, 0.7526], ["Ti", 0.8129, 0.1515, 0.4941], ["O", 0.5271, 0.2274, 0.638], ["O", 0.6244, 0.7093, 0.759], ["Ti", 0.3446, 0.3523, 0.3655], ["O", 0.7873, 0.4743, 0.3767], ["Er", 0.0538, 0.2827, 0.4078], ["O", 0.5019, 0.4836, 0.8431], ["O", 0.6631, 0.1028, 0.2265], ["Ti", 0.8197, 0.9068, 0.3496], ["O", 0.6866, 0.8317, 0.3998], ["O", 0.644, 0.5473, 0.5685], ["Er", 0.6023, 0.423, 0.4297], ["Ti", 0.6416, 0.1478, 0.8024], ["Ti", 0.7992, 0.0699, 0.7024], ["O", 0.6642, 0.9765, 0.4834], ["O", 0.0029, 0.5479, 0.709], ["O", 0.4596, 0.3012, 0.5011], ["O", 0.8265, 0.5321, 0.8009], ["O", 0.9765, 0.143, 0.4749], ["O", 0.3131, 0.6402, 0.3645], ["O", 0.7111, 0.4874, 0.67], ["Ti", 0.9157, 0.592, 0.6577], ["Ti", 0.5438, 0.6429, 0.5813], ["O", 0.6954, 0.1974, 0.3177], ["O", 0.0725, 0.355, 0.6247], ["Ti", 0.4159, 0.8244, 0.5207], ["O", 0.4351, 0.502, 0.4097], ["O", 0.9696, 0.3784, 0.3475], ["H", 0.2154, 0.4933, 0.23], ["H", 0.7058, 0.2025, 0.2321], ["H", 0.3483, 0.8284, 0.2785], ["H", 0.5808, 0.0742, 0.2053], ["H", 0.3188, 0.6687, 0.8103], ["H", 0.8124, 0.2993, 0.8749], ["H", 0.7972, 0.5504, 0.9098], ["H", 0.1345, 0.7386, 0.846]]}, "structure_after_r2scan": {"lattice_angstrom": [[11.0, 0.0, 0.0], [-5.5, 9.526, 0.0], [0.0, 0.0, 25.64]], "sites_fractional": [["Mo", 0.1151, 0.6392, 0.0551], ["S", 0.7815, 0.3063, 0.9943], ["S", 0.7817, 0.306, 0.116], ["Mo", 0.2815, 0.9723, 0.0552], ["S", 0.9477, 0.6391, 0.9945], ["S", 0.9485, 0.6394, 0.1161], ["Mo", 0.1147, 0.1393, 0.0553], ["S", 0.781, 0.8051, 0.9945], ["S", 0.7823, 0.8069, 0.1164], ["Mo", 0.2816, 0.4725, 0.0553], ["S", 0.9485, 0.1394, 0.9941], ["S", 0.9479, 0.1392, 0.1162], ["Mo", 0.4477, 0.8055, 0.0548], ["S", 0.1151, 0.4724, 0.9942], ["S", 0.1148, 0.4726, 0.116], ["Mo", 0.4478, 0.3057, 0.056], ["S", 0.115, 0.9728, 0.9944], ["S", 0.115, 0.9726, 0.1162], ["Mo", 0.6146, 0.6395, 0.056], ["S", 0.282, 0.3058, 0.9946], ["S", 0.2807, 0.3058, 0.1165], ["Mo", 0.7818, 0.9727, 0.055], ["S", 0.4486, 0.6387, 0.9943], ["S", 0.4474, 0.6396, 0.1164], ["Mo", 0.6151, 0.1392, 0.0551], ["S", 0.2813, 0.806, 0.994], ["S", 0.2815, 0.8056, 0.1161], ["Mo", 0.7808, 0.4725, 0.0554], ["S", 0.4483, 0.1399, 0.9945], ["S", 0.4484, 0.1383, 0.1164], ["Mo", 0.9482, 0.8062, 0.0553], ["S", 0.6127, 0.4724, 0.9957], ["S", 0.6149, 0.4727, 0.1169], ["Mo", 0.9482, 0.3058, 0.0552], ["S", 0.615, 0.9726, 0.994], ["S", 0.6142, 0.9712, 0.1154], ["O", 0.4987, 0.6958, 0.4998], ["O", 0.9698, 0.226, 0.7238], ["N", 0.8132, 0.2407, 0.8444], ["Er", 0.0182, 0.5642, 0.4981], ["O", 0.366, 0.5268, 0.5828], ["O", 0.5709, 0.2544, 0.8236], ["O", 0.9035, 0.8838, 0.4796], ["N", 0.5854, 0.9037, 0.7031], ["Ti", 0.3551, 0.5985, 0.443], ["Ti", 0.8997, 0.2936, 0.5975], ["N", 0.1544, 0.7283, 0.807], ["Ti", 0.6507, 0.4387, 0.8297], ["O", 0.0598, 0.4291, 0.7893], ["O", 0.8886, 0.1039, 0.5628], ["O", 0.4947, 0.9568, 0.805], ["Ti", 0.1716, 0.5324, 0.3255], ["O", 0.6989, 0.6442, 0.4625], ["Ti", 0.3102, 0.9057, 0.7821], ["N", 0.1184, 0.6771, 0.3374], ["O", 0.6891, 0.2276, 0.7334], ["Ti", 0.747, 0.9712, 0.605], ["O", 0.2599, 0.4143, 0.4853], ["Ti", 0.6916, 0.6336, 0.7044], ["O", 0.9834, 0.7159, 0.5385], ["O", 0.3819, 0.9398, 0.6128], ["O", 0.2221, 0.0481, 0.6317], ["Ti", 0.2903, 0.2443, 0.493], ["O", 0.8808, 0.4543, 0.6081], ["Ti", 0.9496, 0.2194, 0.7996], ["O", 0.7291, 0.798, 0.5516], ["O", 0.2506, 0.2182, 0.418], ["O", 0.2122, 0.5601, 0.2563], ["O", 0.3066, 0.6529, 0.6766], ["N", 0.1818, 0.0435, 0.5012], ["O", 0.9329, 0.8152, 0.3521], ["Ti", 0.4858, 0.0275, 0.4288], ["O", 0.8813, 0.7405, 0.6949], ["Er", 0.6405, 0.3432, 0.5612], ["O", 0.3038, 0.9578, 0.4028], ["O", 0.0669, 0.771, 0.638], ["Er", 0.1851, 0.8909, 0.5657], ["O", 0.0216, 0.3821, 0.5333], ["Er", 0.1012, 0.9663, 0.4199], ["N", 0.0565, 0.7295, 0.429], ["O", 0.0852, 0.0228, 0.717], ["Ti", 0.9585, 0.6636, 0.3679], ["O", 0.5844, 0.4634, 0.7499], ["O", 0.7847, 0.4871, 0.4987], ["O", 0.9957, 0.938, 0.5884], ["O", 0.1886, 0.2328, 0.5574], ["O", 0.5944, 0.654, 0.6532], ["O", 0.3391, 0.9189, 0.71], ["N", 0.7566, 0.1306, 0.6364], ["Ti", 0.4624, 0.5329, 0.7825], ["O", 0.2175, 0.3816, 0.3393], ["O", 0.0728, 0.1785, 0.8221], ["Ti", 0.5968, 0.3138, 0.7055], ["O", 0.7307, 0.473, 0.894], ["Ti", 0.1922, 0.3967, 0.5591], ["O", 0.4102, 0.1952, 0.7203], ["Ti", 0.8041, 0.6684, 0.5225], ["N", 0.7602, 0.0382, 0.7804], ["Er", 0.1533, 0.4446, 0.7047], ["O", 0.5069, 0.3512, 0.3527], ["Ti", 0.6976, 0.8173, 0.4703], ["Ti", 0.0023, 0.5563, 0.7813], ["O", 0.8644, 0.2648, 0.4343], ["O", 0.6044, 0.2151, 0.4215], ["O", 0.3947, 0.7979, 0.4475], ["Ti", 0.2288, 0.7505, 0.4], ["Ti", 0.0144, 0.0337, 0.5279], ["Ti", 0.5923, 0.864, 0.7709], ["O", 0.4548, 0.9166, 0.2692], ["O", 0.7468, 0.9531, 0.3005], ["O", 0.5591, 0.9763, 0.3734], ["Er", 0.2246, 0.1707, 0.7704], ["O", 0.4483, 0.0011, 0.5049], ["Ti", 0.3733, 0.0678, 0.6604], ["Ti", 0.6184, 0.0136, 0.3068], ["O", 0.4139, 0.6784, 0.7984], ["Ti", 0.4234, 0.8262, 0.66], ["O", 0.9838, 0.0714, 0.3778], ["Ti", 0.0137, 0.9192, 0.6613], ["O", 0.2711, 0.0251, 0.8079], ["O", 0.8419, 0.959, 0.6634], ["O", 0.2433, 0.7273, 0.5371], ["O", 0.5375, 0.8305, 0.5934], ["O", 0.7551, 0.2369, 0.541], ["O", 0.1639, 0.5527, 0.4403], ["Ti", 0.7999, 0.3124, 0.3734], ["O", 0.3035, 0.4016, 0.7489], ["Ti", 0.8298, 0.1605, 0.4954], ["O", 0.5437, 0.2354, 0.6378], ["O", 0.6323, 0.7076, 0.7607], ["Ti", 0.3608, 0.3603, 0.3687], ["O", 0.8021, 0.4824, 0.3807], ["Er", 0.0692, 0.2886, 0.4097], ["O", 0.4972, 0.4718, 0.8411], ["O", 0.6785, 0.1124, 0.2262], ["Ti", 0.8378, 0.9179, 0.3518], ["O", 0.7029, 0.8386, 0.401], ["O", 0.6534, 0.5489, 0.5696], ["Er", 0.6175, 0.4299, 0.4321], ["Ti", 0.6538, 0.1495, 0.8025], ["Ti", 0.7927, 0.0798, 0.7039], ["O", 0.6843, 0.9831, 0.4859], ["O", 0.0145, 0.5503, 0.7085], ["O", 0.4752, 0.3092, 0.502], ["O", 0.8311, 0.5278, 0.7971], ["O", 0.9964, 0.1548, 0.4775], ["O", 0.327, 0.6487, 0.3683], ["O", 0.7263, 0.4918, 0.6731], ["Ti", 0.9282, 0.599, 0.658], ["Ti", 0.5552, 0.6484, 0.5824], ["O", 0.7103, 0.2087, 0.3187], ["O", 0.0816, 0.3598, 0.6257], ["Ti", 0.428, 0.8334, 0.5231], ["O", 0.4486, 0.508, 0.4135], ["O", 0.9861, 0.3855, 0.3501], ["H", 0.2266, 0.4975, 0.2343], ["H", 0.7068, 0.2094, 0.2329], ["H", 0.3707, 0.8323, 0.2798], ["H", 0.5895, 0.0713, 0.2081], ["H", 0.3309, 0.6675, 0.8158], ["H", 0.8283, 0.3176, 0.8701], ["H", 0.8131, 0.557, 0.9058], ["H", 0.1142, 0.7617, 0.8363]]}, "definitions": "The barrier for holes is the channel's valence edge less the insulator's, and that for electrons is the insulator's conduction edge less the channel's. By our own rule, the glass's valence edge passes over one filled level for every 20 anions, which in oxides usually puts it 0.2 to 0.7 eV under the highest, and with nitrogen can put it further. Its conduction edge passes over up to as many empty levels that are spread over fewer than ten atoms.", "run_times": ["r²SCAN and HSE06 on the channel in our DFT code, 2 runs (3 to 12 atoms): 8 to 30 s each on 16 vCPUs (AMD EPYC, Intel Xeon).", "melt, quench and vibrations of the glass with PET-MAD, 6 runs (104 atoms): 1,837 to 2,797 s each on 4 vCPUs (AMD EPYC).", "r²SCAN relaxation of the glass in our DFT code, 6 runs (104 atoms): 182 to 659 s each on 16 vCPUs (AMD EPYC).", "levels of the glass in our DFT code, once with HSE06 and twice with dielectric-dependent PBE0, 6 runs (104 atoms): 311 to 528 s each on 16 vCPUs (AMD EPYC, Intel Xeon).", "melt and quench of the film with PET-MAD, 16 runs (127 atoms): 792 to 2,170 s each on 4 vCPUs (AMD EPYC, Intel Xeon).", "relaxation of the sheet on the film with PET-MAD and D3, 16 runs (163 atoms): 271 to 661 s each on 4 vCPUs (AMD EPYC, Intel Xeon).", "r²SCAN+rVV10 relaxation of the stack in our DFT code, 16 runs (163 atoms): 82 to 175 s each on 16 vCPUs (AMD EPYC)."]}